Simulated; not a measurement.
{"formula": "Pb3(IO3)2Cl4", "space_group": "C2/c", "property": "lattice thermal conductivity", "of": {"temperature_K": 300}, "method": {"name": "the phonons' Boltzmann equation with three-phonon, four-phonon and isotope scattering, and wave-like tunnelling between branches, on forces from r²SCAN", "program": "The DFT code, phono3py 4.13 and FourPhonon 1.3, with our own scripts for the force constants", "known_error": "In our tests near 300 K, some in PBEsol, crystals that were too anharmonic for this method or had imaginary modes came out at 0.3 to 4 times the measured value."}, "notes": ["The crystal is taken as perfectly ordered, and any mixing of its elements on one kind of site, as in a solid solution, would usually lower the conductivity, and greatly if their masses differ widely.", "An element's sites are numbered in the order in which the structure lists them.", "Wavevectors q are in the reciprocal axes of the conventional cell.", "The vibrations are calculated without spin–orbit coupling, which can shift them with such heavy atoms.", "The remaining notes are on the crystal's structure and ground state.", "The gap in r²SCAN is typically 20 to 30% too narrow, by our tests.", "With spin–orbit coupling a gap in r²SCAN is usually too narrow, so it needn't be nearer the real one than the gap without."], "caution": "Some of these results are doubtful; see the notes after them.", "values": {"conductivity_W_per_m_K": null}, "structure": {"cell": {"a": 15.474, "b": 7.454, "c": 12.037, "beta": 118.14}, "sites": [["Pb", "4e", 0, 0.174, 0.25], ["Pb", "8f", 0.1972, 0.1423, 0.6765], ["I", "8f", 0.0529, 0.2827, 0.9722], ["Cl", "8f", 0.1227, 0.4551, 0.7681], ["Cl", "8f", 0.2055, 0.0469, 0.3931], ["O", "8f", 0.0054, 0.0856, 0.6223], ["O", "8f", 0.0393, 0.3166, 0.4765], ["O", "8f", 0.1494, 0.1827, 0.1147]], "relaxed_in": "r²SCAN", "starting_structure": "a calculated one from the Materials Project"}, "ground_state": {"method": "r²SCAN", "program": "dft", "energy_above_hull_meV_per_atom": 0, "magnetic_order": "none"}, "notes_on_the_results": {"notes": ["The conductivity isn't settled, since at 300 K the calculated widths of its phonons are on average 10.5% of their frequencies, and we trust this perturbation theory only up to 8%. The fitted force constants give no imaginary phonon.", "The solution itself came to 0.46 W/(m K), as a mean over directions. That and the figures below may be far off, and count as no values. In our tests, crystals that were too anharmonic mostly came out at 0.4 to 0.9 times their measured conductivities, but CuI at 4 times. The force constants were fitted to the forces in 70 randomly displaced supercells, with Born charges found by perturbation theory with r²SCAN.", "By direction, the solution came to 0.46 W/(m K) along a, 0.46 along b and 0.42 along c, and its principal values are 0.42, 0.46 and 0.50. The lowest lies 16° from c.", "The heat capacity is 1.77 MJ/(m³ K). In displacements as large as classical thermal motion's, the cubic forces are 17% of the harmonic ones. The strongest bonds set that figure, which says little of a loosely held atom. Over all the modes, most of which carry little heat, the phonons' widths are on average 10.5% of their frequencies. Four-phonon collisions make 22% of the scattering of those that carry the heat.", "Half of the heat is carried by phonons below 22 cm⁻¹, and nine tenths below 172, in a spectrum that reaches 789 and whose widest gap runs from 376 to 717. Half is carried by free paths of over 4.4 nm, in modes that hold 0.53% of the heat capacity. Half is carried by phonons that are faster than 1.3 km/s, and half by those that live longer than 3.6 ps. These medians follow whichever modes still carry the heat, so more scattering can raise them.", "By frequency, in steps of 50 cm⁻¹ from zero, the shares of the heat are 73, 9, 6, 4, 1, 0 and 3%, with 4% above 350. By branch, counted from the lowest at each wavevector, the first 6 carry 21, 26, 17, 3, 2 and 2%, and the other 84 together 31%.", "These are the 8 modes with the largest shares of the heat on this mesh of 210 wavevectors, each with its number of equivalent wavevectors, its frequency, speed and lifetime, and their joint share: branch 3 at q = (0, 1/7, 0), ×2, 20 cm⁻¹, 2.9 km/s, 7.6 ps, 4.4%; branch 3 at q = (0, 0, 1/5), ×2, 18 cm⁻¹, 2.6 km/s, 7.7 ps, 3.5%; branch 3 at q = (1/3, 0, −1/5), ×2, 19 cm⁻¹, 2.3 km/s, 8.4 ps, 3.4%; branch 2 at q = (1/3, 1/7, −1/5), ×4, 16 cm⁻¹, 1.5 km/s, 9.4 ps, 2.8%; branch 1 at q = (0, 0, 1/5), ×2, 9 cm⁻¹, 1.4 km/s, 20 ps, 2.6%; branch 2 at q = (1/3, 0, 0), ×2, 12 cm⁻¹, 1.5 km/s, 15 ps, 2.4%; branch 2 at q = (1/3, 0, −1/5), ×2, 13 cm⁻¹, 1.6 km/s, 11 ps, 2.2%; branch 2 at q = (0, 1/7, 0), ×2, 10 cm⁻¹, 1.4 km/s, 17 ps, 2.2%. The modes nearest Γ also stand for the longer waves that the mesh misses, so their shares, and those of the lowest frequencies, depend on the mesh. The four-phonon rates are sampled at random, so the lifetime and share of a mode that is scattered mostly that way can be far off.", "It would be 11% higher without four-phonon scattering, the same with one isotope of each element, and the same by relaxation times, which treat every collision as resisting the flow. Tunnelling between modes gives 64% of it, or 0.29 W/(m K), which is left out of the shares of the heat above. Our own correction for the longest sound waves, which phono3py's mesh samples poorly, gives 6% of the conductivity. In grains of 100 nm, whose walls scatter every phonon, it is 0.44 W/(m K), or 96% as much. That includes 0.29 W/(m K) of tunnelling, which was calculated again with the walls' scattering added to the modes' widths. Of the heat in those grains, tunnelling aside, half is carried below 23 cm⁻¹ and nine tenths below 182, and the lowest three branches carry 59%. With tunnelling, the conductivity within such a grain is 0.44 W/(m K) along a, 0.44 along b and 0.41 along c. Tunnelling isn't calculated again for the mean values without four-phonon scattering and with one isotope of each element, but is held at 0.29 W/(m K).", "By the fitted force constants, the lowest optical mode at Γ is 25 cm⁻¹, with 86% of its kinetic energy on Pb (53% on Pb2 and 33% on Pb1); and the lowest mode of the waves that double the cell, at q = (0, 0, 1/2), is 18 cm⁻¹, with 74% of its kinetic energy on Pb (50% on Pb2 and 24% on Pb1), 11% on Cl and 10% on I. Under 40 cm⁻¹ the fit can be off by tens of cm⁻¹, and can hide a weak instability. A mode can be low because its atoms are heavy, so these shares needn't show which atom is held most loosely.", "At 300 K its phonons are strongly damped. Heat then also shifts their frequencies, which is left out, and can change the value by a third or more.", "A separate calculation of its harmonic spectrum, by frozen waves, found no imaginary mode at its own wavevectors.", "The remaining notes are on the crystal's structure and ground state.", "The ground state's band edges weren't searched for again with spin–orbit coupling, so its gap with that may be too wide."]}, "run_times": {"this_property": ["Drawing of randomly displaced supercells: 2 s on 4 vCPUs (AMD EPYC).", "r²SCAN single point, 72 runs: from 13 s (90 atoms, 2 k-points) to 1.7 min (150 atoms, 4 k-points) on 16 vCPUs, summing to 44 min.", "r²SCAN single point, 2 runs (90 atoms, 1 k-point): 14 s each on 4 vCPUs (AMD EPYC).", "r²SCAN DFPT permittivity and Born charges with their ground state (30 atoms, 18 k-points, further k-points of its own for the field's response): 56 s on 16 vCPUs (Intel Xeon).", "phono3py and FourPhonon, phonon Boltzmann transport with three-phonon scattering and randomly sampled four-phonon processes, after a fit of force constants to given forces (30 atoms, 210 three-phonon q-points): 9.4 min on 16 vCPUs (AMD EPYC).", "Together these used 14 vCPU-hours."]}}